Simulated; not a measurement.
{"subject": "Segregation of Cu in place of Ni to the Σ3 (112)[1-10] symmetric tilt boundary of NiAl (CsCl type)", "series": ["Guests in place of Ni at the Σ3 (112)[1-10] symmetric tilt boundary of NiAl (CsCl type), in which the guest changes", "Cu in place of Ni at the grain boundaries of NiAl (CsCl type), in which the boundary changes"], "method": "Plane-wave PAW r²SCAN, at a cutoff of 480 eV, with no spin–orbit coupling, zero-point energy or entropy. The periodic cell has 176 sites and one guest for every 0.80 nm² of the boundary, 9.5 Å from its images. Its size is fixed, and its second boundary, whose atoms are held, is 13.0 Å away. The learned potential PET-MAD proposed forms at the boundary from 33 starts. r²SCAN relaxed 4 of those forms, mostly the likeliest to be lowest. The perfect crystal, in a cell of 128 sites, was searched likewise. Throughout, the perfect crystal included, the guest replaces one Ni atom. It may prefer another sort of site, which isn't compared here. A guest beside a vacancy wasn't tried, and a large one may lie lower there. Relaxations ran to 0.015 eV/Å, looser than the program's default, on 5 k-points with a Gaussian smearing of 0.25 eV. Each energy is a single point on 29 k-points, at a smearing of 0.15 eV, with a search for lower electronic states, extrapolated to no smearing. In those the program solves a few k-points and interpolates to the rest, which isn't its default, and the search's trials take a coarser mesh. The other cells' meshes are about as dense. The other methods are such single points on r²SCAN's lowest structures, scaled to their own volume of NiAl: PBEsol (360 eV, lengths × 0.9993) and RPBE (360 eV, lengths × 1.0186). Neighbours are an element's atoms up to 1.25 times as far as its nearest. A Bader charge is left out where the program warned that the basins are ill-defined. A segregation energy is a form's energy less that of the guest's lowest form in the perfect crystal, so a negative one means that the boundary binds it. Whether the guest would dissolve or precipitate isn't tested.", "known_errors": "In our tests on 6 cases in conducting compounds, twice the area moved the lowest segregation energy by 0.03 eV on average (3% of the mean size, and at most 0.05 eV), and the change in the work of separation by 0.02 eV on average (2% of the mean size, and at most 0.03 eV). Harder searches on other potentials found a form over 0.05 eV lower, in the bulk or at the boundary, in 1 of 20 random cases, and on the faces in 1 of 20. The wider cells were of NiAl, RuAl and TiN, the searches were in those, ZrN and TaN, and neither had a silicide or an antisite.", "lab_check": "Too few measurements could be compared to pass or fail our segregation energies in conducting compounds. Against the only one, a loosely measured free energy in NiAl, r²SCAN bound the guest too strongly, by 438% of the measured size.", "clean_boundary": {"method": "r²SCAN", "crystal": "CsCl type", "sigma": 3, "disorientation_deg": 60.0, "energy_J_m2": 0.427, "excess_volume_A": 0.12, "work_of_separation_J_m2": 3.9, "roomiest_hole_radius_A": 1.81, "roomiest_hole_radius_in_the_bulk_A": 1.6, "repeat_in_coincidence_cells": 1, "found_by": "A search of 1,011 trials on interatomic potentials, ranked by the learned PET-MAD, varied the grains' slide, the boundary's number of atoms and its repeat, at the crystal's composition. r²SCAN relaxed the lowest candidates, and this is the lowest of those that ended soundly, or the simplest that ties with it."}, "in_the_perfect_crystal": [{"form": "in place of Ni", "r²SCAN": {"site_without_the_guest": {"neighbours": "8 Al at a mean 2.48 Å and 6 Ni at a mean 2.86 Å", "Voronoi_volume_A3": 11.7}, "guest_to_neighbours_A": {"Al": [2.51, 2.51, 2.51, 2.51, 2.51, 2.51, 2.51, 2.51], "Ni": [2.87, 2.87, 2.87, 2.87, 2.87, 2.87]}, "guest_Voronoi_volume_A3": 12.1, "largest_move_of_the_host_A": 0.03, "guest_Bader_charge_e": -1.46}}], "at_the_boundary": [{"form": "in place of Ni, 1.3 Å from the plane", "such_places_per_nm2": 9.96, "r²SCAN": {"site_without_the_guest": {"neighbours": "7 Al at a mean 2.49 Å and 6 Ni at a mean 2.80 Å", "Voronoi_volume_A3": 12.0}, "guest_to_neighbours_A": {"Ni": [2.47, 2.85, 2.85, 2.85, 2.87, 2.87], "Al": [2.48, 2.5, 2.5, 2.53, 2.55, 2.56, 2.56]}, "guest_Voronoi_volume_A3": 12.4, "largest_move_of_the_host_A": 0.05, "segregation_energy_eV": -0.15}}, {"form": "in place of Ni, on the plane (the roomiest site)", "such_places_per_nm2": 4.98, "r²SCAN": {"site_without_the_guest": {"neighbours": "8 Al at a mean 2.52 Å and 6 Ni at a mean 2.88 Å", "Voronoi_volume_A3": 12.3}, "guest_to_neighbours_A": {"Al": [2.48, 2.55, 2.56, 2.56, 2.6, 2.6, 2.6, 2.61], "Ni": [2.84, 2.84, 2.84, 2.84, 2.9, 2.9]}, "guest_Voronoi_volume_A3": 12.7, "largest_move_of_the_host_A": 0.05, "guest_Bader_charge_e": -1.24, "segregation_energy_eV": 0.02}}, {"form": "in place of Ni, 2.4 Å from the plane", "such_places_per_nm2": 9.96, "r²SCAN": {"site_without_the_guest": {"neighbours": "8 Al at a mean 2.48 Å and 6 Ni at a mean 2.88 Å", "Voronoi_volume_A3": 11.8}, "guest_to_neighbours_A": {"Al": [2.46, 2.47, 2.49, 2.52, 2.52, 2.52, 2.53, 2.55], "Ni": [2.83, 2.83, 2.89, 2.9, 2.91, 2.91]}, "guest_Voronoi_volume_A3": 12.1, "largest_move_of_the_host_A": 0.04, "segregation_energy_eV": 0.05}}, {"form": "in place of Ni, 3.6 Å from the plane (the tightest site)", "such_places_per_nm2": 9.96, "r²SCAN": {"site_without_the_guest": {"neighbours": "8 Al at a mean 2.47 Å and 6 Ni at a mean 2.86 Å", "Voronoi_volume_A3": 11.6}, "guest_to_neighbours_A": {"Al": [2.47, 2.48, 2.49, 2.51, 2.51, 2.52, 2.52, 2.53], "Ni": [2.82, 2.84, 2.84, 2.85, 2.92, 2.92]}, "guest_Voronoi_volume_A3": 12.0, "largest_move_of_the_host_A": 0.04, "segregation_energy_eV": 0.08}}], "lowest_form": {"segregation_energy_eV": {"r²SCAN": -0.15, "PBEsol": -0.14, "RPBE": -0.13}, "agreement": "The methods agree on the sign. In r²SCAN, PBEsol and RPBE the boundary binds the guest. They span 0.02 eV, or 13% of the largest."}, "cohesion": {"method": "The cell is parted at a weak cut, though not the weakest, by 13 Å of vacuum, with a dipole correction, and relaxed. The change in the work of separation is the guest's energy on the faces less that in its lowest form at the boundary (Rice and Wang's measure), so a positive one strengthens it and a negative one embrittles it. This is ideal brittle parting, with no plasticity, and it matters only as far as the guest gathers there. r²SCAN relaxed 3 of the potential's forms on the faces.", "lab_check": "Too few measurements could be compared to pass or fail our changes to cohesion in conducting compounds. r²SCAN had the right sign for 0 of 2 guests that mechanical tests find to strengthen NiAl's boundaries, or for 2 of 2 with the guest left where the cut finds it. No other compound was checked.", "with_the_guest_in_its_lowest_form_on_or_just_under_either_face": {"form": "in place of Ni, in the outermost plane of a face that ends in Al and Ni", "r²SCAN": {"site_without_the_guest": {"neighbours": "5 Al at a mean 2.41 Å and 3 Ni at a mean 2.73 Å"}, "guest_to_neighbours_A": {"Al": [2.44, 2.46, 2.46, 2.47, 2.58], "Ni": [2.73, 2.73, 2.89]}, "largest_move_of_the_host_A": 0.07, "guest_Bader_charge_e": -1.2, "change_in_work_function_eV": 0.02, "segregation_energy_eV": -0.46}, "change_in_work_of_separation_eV_per_guest": {"r²SCAN": -0.31, "PBEsol": -0.32, "RPBE": -0.31}, "at_this_coverage": {"r²SCAN": {"J_m2": -0.06, "percent_of_the_clean_work": -1.6}}, "agreement": "The methods agree on the sign. In r²SCAN, PBEsol and RPBE it lowers the work of this parting, which may not be the easiest. They span 0.01 eV, or 3% of the largest."}, "with_the_guest_left_where_that_cut_finds_it": "the same form"}, "structure": {"about": "The lowest form at the boundary, relaxed in r²SCAN, in Å, from the guest outwards. The boundary is normal to z.", "cell": [[8.1, 4.96, 0.0], [-8.1, 4.96, 0.0], [0.0, 0.0, 25.951]], "atoms": "Cu 0.00 0.00 0.00; Ni 0.00 -0.01 2.47; Al 0.00 2.48 -0.10; Al 2.05 0.79 -1.19; Al -2.05 0.79 -1.19; Al 0.00 -0.88 -2.37; Al 0.00 -2.55 -0.10; Al 2.06 -0.89 1.23; Al -2.06 -0.89 1.23; Ni 2.03 1.60 1.20; Ni 0.00 1.59 -2.36; Ni -2.03 1.60 1.20; Ni 2.02 -1.69 -1.14; Ni -2.02 -1.69 -1.14; Al 0.00 2.44 2.51; Al 0.00 -2.52 2.51; Ni -2.03 3.27 -1.14; Ni 2.03 3.27 -1.14; Ni -4.05 -0.01 -0.05; Ni 4.05 -0.01 -0.05; Ni -2.02 -0.05 -3.52; Ni 2.02 -0.05 -3.52; Ni 2.02 -3.36 1.20; Ni -2.03 -3.36 1.21; Ni 0.00 -3.36 -2.38; Al 2.02 0.78 3.59; Al -2.03 0.78 3.59; Ni 2.02 -1.69 3.57; Ni -2.02 -1.69 3.57; Al 0.00 4.09 -2.36; Al 4.05 2.44 -0.10; Al -4.05 2.44 -0.10; Al 2.02 2.44 -3.52; Al -2.02 2.44 -3.52; Ni 4.06 0.00 2.48; Ni -4.06 0.00 2.47; Al 0.00 0.78 -4.70; Al -4.05 -0.87 -2.36; Al 4.05 -0.87 -2.36; Al 2.02 -2.53 -3.52; Al -2.02 -2.53 -3.52; Al 0.00 -0.87 4.77; Ni 0.00 4.95 -0.06; Ni 4.06 1.60 -2.38; Ni -4.06 1.60 -2.38; Ni 0.00 -1.72 -4.69; Ni 0.00 1.60 4.79; Ni 2.02 3.27 3.56; Ni -2.03 3.27 3.56; Al 4.05 2.44 2.52; Al -4.05 2.44 2.52; Ni 0.00 4.96 2.47; Ni 0.00 3.25 -4.68; Ni 0.00 -3.36 4.79; Al 6.07 0.78 -1.18; Al -6.07 0.78 -1.18; Al 6.07 -0.88 1.21; Al -6.07 -0.88 1.21; Al 4.05 0.78 -4.71; Al -4.05 0.78 -4.71; Al 2.03 -0.86 -5.86; Al -2.03 -0.86 -5.86; Ni 2.03 -0.05 5.94; Ni -2.03 -0.05 5.94; Al 0.00 4.09 4.77; Al 0.00 -4.18 -4.71; Al 4.05 -0.87 4.77; Al -4.05 -0.87 4.77; Ni -4.05 -1.71 -4.68; Ni 4.05 -1.71 -4.68; Ni 2.02 1.63 -5.89; Ni -2.02 1.63 -5.89; Ni 4.05 1.59 4.79; Ni -4.05 1.59 4.79; Al 2.02 2.43 5.94; Al -2.02 2.43 5.94; Al 2.02 -2.53 5.94; Al -2.03 -2.53 5.94; Ni 6.08 -0.05 -3.53; Ni -6.08 -0.05 -3.53; Ni 0.00 -0.04 -7.03; Ni 2.02 -3.33 -5.89; Ni -2.03 -3.33 -5.89; Al 6.08 0.78 3.60; Al -6.08 0.78 3.60; Al 0.00 0.78 7.12; Ni 0.00 -1.71 7.09; Al 0.00 2.44 -7.04; Al 0.00 -2.52 -7.05; Ni 0.00 3.25 7.09; Ni 4.05 -0.03 -7.03; Ni -4.05 -0.03 -7.03; Al 4.05 0.77 7.12; Al -4.05 0.77 7.12; Al 0.00 -4.18 7.12; Ni 4.05 -1.71 7.09; Ni -4.05 -1.71 7.09; Al 4.05 2.44 -7.04; Al -4.05 2.44 -7.04; Al 6.07 -0.86 -5.86; Al -6.07 -0.86 -5.86; Al 2.02 0.78 -8.21; Al -2.03 0.78 -8.21; Ni 6.08 -0.05 5.95; Ni -6.08 -0.05 5.95; Al 2.02 -0.86 8.27; Al -2.03 -0.86 8.27; Ni 0.00 4.92 -7.03; Ni 2.03 -1.68 -8.19; Ni -2.03 -1.68 -8.19; Ni 2.02 1.62 8.30; Ni -2.03 1.62 8.30; Ni 2.02 3.28 -8.19; Ni -2.02 3.28 -8.19; Ni 2.02 -3.34 8.30; Ni -2.03 -3.34 8.30; Al 0.00 -0.87 -9.38; Ni 0.00 -0.04 9.45; Ni 0.00 1.60 -9.41; Al 0.00 2.44 9.46; Al 0.00 -2.52 9.46; Ni 0.00 -3.36 -9.41; Al 0.00 4.09 -9.38; Al 6.07 0.78 -8.21; Al -6.07 0.78 -8.21; Al -4.05 -0.87 -9.38; Al 4.05 -0.87 -9.38; Ni 4.05 -0.04 9.45; Ni -4.05 -0.04 9.45; Al 6.07 -0.86 8.27; Al -6.08 -0.86 8.27; Ni 4.05 1.60 -9.41; Ni -4.05 1.60 -9.41; Al 4.05 2.44 9.46; Al -4.05 2.44 9.46; Ni 0.00 4.92 9.45; Ni 2.02 -0.08 -10.51; Ni -2.03 -0.08 -10.51; Al 2.02 0.78 10.62; Al -2.03 0.78 10.62; Ni -2.03 -1.68 10.60; Ni 2.03 -1.68 10.60; Al -2.02 2.43 -10.46; Al 2.02 2.43 -10.46; Al 2.02 -2.53 -10.46; Al -2.03 -2.53 -10.46; Ni -2.02 3.28 10.60; Ni 2.03 3.28 10.60; Al 0.00 0.79 -11.77; Al 0.00 -0.87 11.80; Ni 0.00 -1.69 -11.77; Ni 0.00 1.60 11.83; Ni -6.08 -0.08 -10.51; Ni 6.08 -0.08 -10.51; Ni 0.00 3.27 -11.77; Al 6.07 0.78 10.62; Al -6.08 0.78 10.62; Ni 0.00 -3.36 11.83; Al -4.05 0.79 -11.77; Al 4.05 0.79 -11.77; Al 0.00 -4.17 -11.77; Al 0.00 4.09 11.80; Al -4.05 -0.87 11.80; Al 4.05 -0.87 11.80; Ni 4.05 -1.69 -11.77; Ni -4.05 -1.69 -11.77; Ni 4.05 1.60 11.83; Ni -4.05 1.60 11.83; Ni 2.02 -0.08 12.92; Ni -2.03 -0.08 12.92; Al -2.02 2.43 12.88; Al 2.02 2.43 12.88; Al 2.02 -2.53 12.88; Al -2.03 -2.53 12.88; Ni -6.08 -0.08 12.92; Ni 6.08 -0.08 12.92"}, "run_times": ["relaxations with the learned potential PET-MAD, which propose the guest's sites, 3 runs (128 to 176 atoms): 44 to 188 s each on 16 vCPUs (AMD EPYC).", "r²SCAN relaxation, 9 runs (128 to 176 atoms): 86 to 403 s each on 8 vCPUs (AMD EPYC).", "r²SCAN single point, with a search for lower electronic states, in the DFT code, 7 runs (128 to 176 atoms): 30 to 70 s each on one H200.", "PBEsol stresses of the perfect crystal, for its lattice, in the DFT code (2 atoms): 5 s on 16 vCPUs (AMD EPYC).", "PBEsol single point, with a search for lower electronic states, in the DFT code, 3 runs (128 to 176 atoms): 22 to 30 s each on one H200.", "PBEsol single point, with a search for lower electronic states, in the DFT code, 3 runs (128 to 176 atoms): 56 to 456 s each on 16 vCPUs (AMD EPYC).", "RPBE stresses of the perfect crystal, for its lattice, in the DFT code (2 atoms): 7 s on 16 vCPUs (AMD EPYC).", "RPBE single point, with a search for lower electronic states, in the DFT code, 3 runs (128 to 176 atoms): 21 to 32 s each on one H200.", "RPBE single point, with a search for lower electronic states, in the DFT code, 3 runs (128 to 176 atoms): 88 to 394 s each on 16 vCPUs (AMD EPYC).", "r²SCAN single point, with a search for lower electronic states, in the DFT code, 2 runs (176 atoms): 53 to 54 s each on one H100.", "r²SCAN relaxation, 4 runs (176 atoms): 11 to 17 s each on one H200."]}